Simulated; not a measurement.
{"formula": "YMg5", "space_group": "P6/mmm", "property": "Bader charges", "method": {"name": "r²SCAN, with Bader's analysis of the density", "program": "our DFT code", "known_error": "In our tests on over 100 crystals, our DFT code's and VASP's mean charges of an element differed by 0.01 e in the median, and by about 0.3 e at most, in perchlorates, where our DFT code's match a calculation with all the electrons."}, "notes": ["Sites are numbered by element in the order of the structure's list, and are given only where an element's atoms differ by 0.05 e or more.", "A Bader charge is not an oxidation state: in a salt it's usually smaller, and in an alloy it also counts how the atoms share the space.", "Our own script averages the atoms' charges, and gives any maximum of the density on a bond between two like atoms of a non-metal or metalloid to those atoms.", "Electrons between the atoms, as in an electride, count as an atom's unless the density has a maximum there."], "caution": "The crystal's structure or ground state is in some doubt; see the notes after the results.", "structure": {"cell": {"a": 5.952, "c": 4.893}, "sites": [["Y", "1a", 0, 0, 0], ["Mg", "2c", "1/3", "2/3", 0], ["Mg", "3g", 0.5, 0, 0.5]], "relaxed_in": "r²SCAN", "starting_structure": "a guess, made by putting other elements into another crystal's structure, and relaxing or resizing it with learned potentials"}, "values": {"mean_charges_e": {"Y": 1.3, "Mg": 0.72}, "charges_of_unlike_sites_e": {"Mg1": 0.52, "Mg2": 0.85}, "mean_basin_volumes_Å3": {"Y": 24.6, "Mg": 15.4}, "electrons_outside_the_atoms_per_formula_unit": 4.89}, "ground_state": {"method": "r²SCAN", "program": "our DFT code", "energy_above_hull_meV_per_atom": 67, "magnetic_order": "none"}, "notes_on_the_results": {"notes": ["The density has maxima away from the nuclei, whose 4.89 electrons per formula unit belong to no atom.", "The basins leave out 32% of the cell, where the density is under 0.001 electrons per bohr³ or belongs to no atom.", "The remaining notes are on the crystal's structure and ground state.", "Another structure of this formula, one from Alexandria in space group Cmmm, lies 44 meV per atom below the crystal."]}, "run_times": {"this_property": ["Our DFT code, r²SCAN single point with Bader charges (6 atoms, 810 k-points): 28 s on 4 vCPUs (Intel Xeon)."]}}